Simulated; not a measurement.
{"formula": "V4Mn5Al", "space_group": "P4/mmm", "property": "plasma frequency and Fermi velocity", "method": {"name": "r²SCAN", "program": "The DFT code and BoltzTraP2 26.3.1", "known_error": "In our tests on 28 metals, its plasma frequencies missed the measured ones by 13% in the median and were mostly too high, most of all in the magnets Fe and FeSn, at 1.7 and 2.6 times the measured."}, "notes": ["BoltzTraP2 interpolated the bands from 156 irreducible k-points. The sums over the Fermi surface are at 300 K, without spin–orbit coupling. The plasma frequency is Drude's, unscreened. All electrons are taken to have one mean free path λ, which isn't calculated. Correlations that make electrons heavier are left out.", "These are the figures of the magnetic order that is given, and can change much with that order.", "The remaining notes are on the crystal's structure and ground state.", "r²SCAN can give a metal moments that are too large, or that the real one lacks, and can choose the wrong order.", "r²SCAN's large moments on V or Mn made several metals' volumes over 5% too large in our tests."], "structure": {"cell": {"a": 3.021, "c": 14.885}, "sites": [["V", "2g", 0, 0, 0.1007], ["V", "2g", 0, 0, 0.3029], ["Mn", "1c", 0.5, 0.5, 0], ["Mn", "2h", 0.5, 0.5, 0.1992], ["Mn", "2h", 0.5, 0.5, 0.3954], ["Al", "1b", 0, 0, 0.5]], "relaxed_in": "r²SCAN", "starting_structure": "a calculated one from the Alexandria database"}, "values": {"plasma_frequency_eV": 4.09, "rms_fermi_velocity_1e5_m_per_s": 4.19, "resistivity_times_mean_free_path_1e-16_ohm_m2": 15.2, "lowest_plasma_frequency_eV": 3.96, "highest_plasma_frequency_eV": 4.16, "resistivity_times_mean_free_path_along_best_axis_1e-16_ohm_m2": 13.9, "resistivity_times_mean_free_path_along_worst_axis_1e-16_ohm_m2": 18.7, "spin_polarisation_of_current_percent": 80}, "ground_state": {"method": "r²SCAN", "program": "dft", "energy_above_hull_meV_per_atom": 26, "magnetic_order": "ferrimagnetic"}, "notes_on_the_results": {"notes": ["The plasma frequency is 4.16 eV in the ab plane and 3.96 along c, with a root mean square of 4.09.", "The resistivity times λ is 13.9 × 10⁻¹⁶ Ω m² in the ab plane and 18.7 along c, with a harmonic mean of 15.2.", "The mean plasma frequency is 3.89 eV for the majority spin and 1.28 eV for the minority spin, which add in squares. In these sums the two spins have 0.27 and 0.23 states per eV and atom, with root-mean-square velocities of 5.39 and 1.95 × 10⁵ m/s. With one relaxation time, the current's spin polarisation is 80%, in favour of the majority spin."]}, "run_times": {"this_property": ["r²SCAN single point with band energies, 3 runs (10 atoms, 676 k-points, spin-polarised): from 16 s (bands at 70 k-points) to 28 s (bands at 320 k-points) on 16 vCPUs (AMD EPYC), summing to 62 s.", "BoltzTraP2, band interpolation and Boltzmann transport, 2 runs (10 atoms): 11 s (18 bands, 70 irreducible k-points) and 11 s (20 bands, 156 irreducible k-points) on 4 vCPUs (Intel Xeon).", "Together these used 18 vCPU-minutes."]}}